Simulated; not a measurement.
{"formula": "K3Li(SeO4)2", "space_group": "P-3m1", "property": "effective masses", "method": {"name": "r²SCAN without spin–orbit coupling or phonons, as the bare bands' conductivity masses, averaged over each edge's carriers at 300 K", "program": "The DFT code and BoltzTraP2 26.3.1", "known_error": "We have no test on bands as narrow as its holes', whose masses depend strongly on the functional, and whose real carriers often hop as small polarons, while in our tests the electrons' masses of 12 semiconductors were 8% off HSE06's."}, "notes": ["A carrier's mass is the harmonic mean over directions.", "The distance to the next band is the least at one k-point, among the states within 0.1 eV of the edge.", "The remaining notes are on the crystal's structure and ground state.", "The gap in r²SCAN is typically 20 to 30% too narrow, by our tests."], "structure": {"cell": {"a": 5.71, "c": 7.393}, "sites": [["K", "1a", 0, 0, 0], ["K", "2d", "1/3", "2/3", 0.3348], ["Li", "1b", 0, 0, 0.5], ["Se", "2d", "1/3", "2/3", 0.7671], ["O", "2d", "1/3", "2/3", 0.9873], ["O", "6i", 0.1771, 0.8229, 0.6871]], "relaxed_in": "r²SCAN", "starting_structure": "a calculated one from the Open Quantum Materials Database"}, "values": {"electron_mass_mₑ": 0.64, "electron_masses_by_direction_mₑ": {"in the ab plane": 0.61, "along c": 0.71}, "electron_density_of_states_mass_mₑ": 0.63, "effective_density_of_conduction_states_at_300_K_per_cm3": 1.2e+19, "conduction_bottom_at": "Γ", "distance_to_the_next_conduction_band_eV": 0.83, "hole_mass_mₑ": 5.8, "hole_masses_by_direction_mₑ": {"in the ab plane": 5.4, "along c": 6.8}, "hole_density_of_states_mass_mₑ": 19, "effective_density_of_valence_states_at_300_K_per_cm3": 2.1e+21, "valence_top_at": "Γ", "distance_to_the_next_valence_band_eV": 0.0}, "ground_state": {"method": "r²SCAN", "program": "dft", "energy_above_hull_meV_per_atom": 25, "magnetic_order": "none"}, "run_times": {"this_property": ["r²SCAN single point with band energies, 2 runs (14 atoms, 48 k-points): 11 s (bands at 1 k-point) and 22 s (bands at 38 k-points) on 4 vCPUs (Intel Xeon).", "r²SCAN single point with band energies, 4 runs (14 atoms, 48 k-points): from 8 s (bands at 214 k-points) to 12 s (bands at 320 k-points) on 16 vCPUs (Intel Xeon), summing to 41 s.", "BoltzTraP2, band interpolation and Boltzmann transport (14 atoms, 7 bands, 445 irreducible k-points): 7 s on 4 vCPUs (AMD EPYC).", "Together these used 14 vCPU-minutes."]}}